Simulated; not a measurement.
{"formula": "Bi2O2(SO4)", "space_group": "C2/c", "property": "point defect", "of": {"defect": "interstitial Bi"}, "method": {"name": "r²SCAN supercell at one k-point, searched from several starting structures in PBEsol, relaxed in VASP, given its energies by single points in our DFT code, corrected for its size, and set against HSE06's band edges", "program": "VASP 6.6.1 for the supercells' structures, with our DFT code for their energies, our DFT code for the band edges and the permittivity, and pydefect 0.10.1 for the correction", "known_error": "This sort of defect wasn't checked systematically, but donors' levels deeper than 0.1 eV were 0.4 eV from measured ones on average, and anion vacancies' 0.6 eV; formation energies were 0.5 eV off for Schottky and Frenkel pairs, nearly all in halides, and a like calculation of neutral oxygen vacancies was 0.8 eV off. All those tests but the oxygen vacancies' had VASP's energies for the supercells, and not our DFT code's. The cells weren't relaxed again in our DFT code, which would usually change the energies only slightly. A capture's relaxation and emission peak are more sensitive to that."}, "notes": ["Charges from +3 to −1 were calculated, in a supercell of 90 atoms whose images lie 9.5 Å apart. There, at one mean-value k-point, away from Γ, VASP relaxed 21 defect structures with PBEsol, and then, with r²SCAN, the best at each charge that the defect held. A relaxation stops, often at its first step in the second functional, once it is predicted to gain under 4 meV more in the first or 8 meV in the second, and that gain is counted. One that runs out of steps may have up to 50 meV left. The size correction (after Kumagai and Oba) uses a static permittivity of 23 to 59 by axis.", "Each charge's spin was chosen in PBEsol, at a k-point that splits degenerate levels, so a higher one may be the true one. Only its likeliest places were calculated, so a lower one may have been missed. Only the nearest neighbours are listed, so longer bonds may be left out. In such a compound of Bi, HSE06's gap may be too wide as well as too narrow, and the levels' depths err with it. The edges' error also passes into the formation energies of charged states, and of those with a shallow or localised carrier.", "The remaining notes are on the crystal's structure and ground state.", "With spin–orbit coupling a gap in r²SCAN is usually too narrow, so it needn't be nearer the real one than the gap without."], "caution": "Some of these results are doubtful; see the notes after them.", "values": {"host_band_gap_eV": 4.04, "stable_charges": null, "transition_levels": [{"charges": "+3/+1", "above_valence_band_eV": 2.02, "below_conduction_band_eV": 2.01}, {"charges": "+1/-1", "above_valence_band_eV": 3.06, "below_conduction_band_eV": 0.97}], "formation_energy_with_fermi_level_at_valence_band_top_eV": {"+3": -1.2, "+2": 1.13, "+1": 2.84, "0": 6.0, "-1": 8.97}, "formation_energy_with_fermi_level_in_mid_gap_eV": 4.85, "growth_for_these_energies": {"favours_the_defect": "most", "chemical_potentials_from_elements_at_0_K_eV": {"Bi": -0.21}, "in_equilibrium_with": ["solid Bi₁₄O₂₀(SO₄) from the Materials Project", "solid Bi₂O₂S from the Materials Project"]}, "opposite_growth": {"chemical_potentials_from_elements_at_0_K_eV": {"Bi": -2.02}, "in_equilibrium_with": ["O₂ gas at 1000 K and 1 bar", "solid Bi₂O(SO₄)₂"], "adds_to_formation_energy_eV": 1.81}, "capture_of_a_carrier": {"charge_before": 2, "captures": "electron", "zero_phonon_line_eV": 2.32, "relaxation_energy_eV": 0.77, "mean_phonon_energy_meV": 52, "huang_rhys_factor": null, "classical_barrier_to_nonradiative_capture_eV": null, "emission_peak_if_radiative_eV": 1.55, "emission_width_at_300_K_eV": 0.54}}, "structure": {"cell": {"a": 14.227, "b": 4.229, "c": 8.191, "beta": 106.66}, "sites": [["Bi", "8f", 0.1678, -0.0115, 0.0833], ["S", "4e", 0, 0.4499, 0.25], ["O", "8f", 0.0084, 0.246, 0.4006], ["O", "8f", 0.09, 0.3561, 0.7826], ["O", "8f", 0.248, 0.4735, 0.622]], "relaxed_in": "r²SCAN", "starting_structure": "a calculated one from the Open Quantum Materials Database"}, "ground_state": {"method": "r²SCAN", "program": "our DFT code", "energy_above_hull_meV_per_atom": 0, "magnetic_order": "none"}, "notes_on_the_results": {"notes": ["Aligned by the mean electrostatic potential, HSE06's valence-band top lies 0.52 eV below r²SCAN's, and its conduction-band bottom 0.19 eV above r²SCAN's, whose gap is 3.32 eV with the supercell's settings. These values leave out spin–orbit coupling, which narrows the ground state's gap by 0.65 eV. Unless it is said below, a deep level stays put while those edges move, so its depth changes by that edge's shift.", "The formation energies and levels are from single points in our DFT code with r²SCAN, at the same k-point, on the structures that VASP relaxed: the perfect cell's and the defect's at charges of +3, +2, +1, 0 and −1. The elements' energies are our DFT code's too, as the chemical potentials are. The structures, the spins, the orbitals that decide which states count and the relaxation that follows a capture are VASP's. So are r²SCAN's own gap and band edges above.", "The level (+3/+1) takes more than one electron at once (negative U), and there the charge +2 lies 0.31 eV higher. The level (+1/−1) takes more than one electron at once, but there the charge 0 lies 0.10 eV higher, so near that a negative U isn't shown.", "At a charge of +3, it has 5 O at 2.19 to 2.55 Å, and 2 O atoms have moved 1.1 to 1.3 Å away from it. At a charge of +1, it has 4 O at 2.18 to 2.61 Å, and one Bi atom has moved 1.5 Å away from it. At a charge of −1, it has 2 O at 2.17 to 2.35 Å, and 2 Bi atoms have moved 0.7 to 0.9 Å away from it.", "From its element at 0 K, whatever else that would form, it costs 0.21 eV less.", "At a charge of +2 the defect can capture an electron from the conduction-band bottom, which frees 2.32 eV. The atoms then move, and give 0.77 eV to phonons, so the emission peaks at 1.55 eV. Of that relaxation, 0.29 eV is the correction for the cell's size, mostly for the ions' polarisation beyond it. The motion and its forces are only those within the cell. By the forces that set off that motion, the phonons' mean energy is 52 meV. That makes the band 0.47 eV wide at half its height in the cold, and 0.54 eV at 300 K. The classical barrier to capture and the Huang–Rhys factor are too sensitive to the small forces that were left on the initial structure to be given. Any error in HSE06's gap passes into these energies. This capture is at the level (+2/+1), 1.71 eV above the valence-band top and 2.32 eV below the conduction-band bottom. That isn't among the levels above, since the state at a charge of +2 misses being stable by 0.31 eV where it comes nearest. In that state, with one unpaired electron and 58% of the atoms' spin on two Bi, it has 4 O at 2.14 to 2.56 Å, and one Bi atom has moved 1.5 Å away from it. Stiff modes rule the phonons' mean energy, so a Huang–Rhys factor made from it would be a lower bound. In our tests in GaN, this method's emission peaks were 0.15 to 0.9 eV too low.", "The search stops at a charge of +3, though the defect has more electrons to lose. So a level may be missing, and the formation energy too high where the Fermi level is low. At a charge of −1, besides the usual starting structures, one of the structures began with this Bi in the void that it takes at a charge of +1, and one in another void that was used for the positive charges. In r²SCAN the best structure at −1 came from such a starting structure. At −1, r²SCAN relaxed more than one structure, and the first was kept unless another lay over 0.05 eV lower, both with and without the size correction.", "A separate search, for the crystal's doping limits, found this defect lower, with a formation energy at the valence-band top of −2.44 eV at a charge of +5 (for a charged state, that is VASP's energy plus the two codes' difference in this study). So which charges are stable isn't settled, nor is any level or energy that this undercuts.", "These numbers aren't settled, and are only for information. The charges that came out stable are +3, +1 and −1.", "O₂ is taken as no richer than at 1000 K and 1 bar, and all else is at 0 K. With the Fermi level less than 0.40 eV above the valence-band top its energy is below zero, so it would form until it had pushed the Fermi level back.", "The remaining notes are on the crystal's structure and ground state.", "Without spin–orbit coupling, a wide gap in r²SCAN of an oxide of Bi is typically within about 10% of the measured edge of absorption."]}, "run_times": {"this_property": ["Our DFT code, r²SCAN single point, 7 runs: from 14 s (18 atoms, 36 k-points) to 2.8 min (91 atoms, 1 k-point, spin-polarised, charged cell) on 4 vCPUs (Intel Xeon), summing to 13 min.", "Our DFT code, HSE06 single point with band energies (18 atoms, 25 k-points, bands at 5 k-points): 57 s on 16 vCPUs (AMD EPYC).", "Our DFT code, r²SCAN single point with band energies (18 atoms, 80 k-points, bands at 4 k-points): 14 s on 4 vCPUs (AMD EPYC).", "Our DFT code, r²SCAN DFPT Γ-point phonons, permittivity and Born charges with their ground state (18 atoms, 36 k-points, further k-points of its own for the field's response): 30 s on 16 vCPUs (AMD EPYC).", "Our DFT code, r²SCAN DFPT Γ-point phonons with their ground state (18 atoms, 144 k-points): 60 s on 16 vCPUs (AMD EPYC).", "pydefect, finite-size charge corrections, 31 runs: 1 to 4 s each on 4 vCPUs, summing to 84 s.", "Its runs, timed or not, include those on the perfect crystal, and any on an element, but not those behind its hull of competing phases."]}}